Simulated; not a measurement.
{"formula": "Na2BaAl4Si4O16", "space_group": "Iba2", "property": "effective masses", "method": {"name": "r²SCAN without spin–orbit coupling or phonons, as the bare bands' conductivity masses, averaged over each edge's carriers at 300 K", "program": "The DFT code and BoltzTraP2 26.3.1", "known_error": "We have no test on bands as narrow as its holes', whose masses depend strongly on the functional, and whose real carriers often hop as small polarons, while in our tests the electrons' masses of 12 semiconductors were 8% off HSE06's."}, "notes": ["A carrier's mass is the harmonic mean over directions.", "The distance to the next band is the least at one k-point, among the states within 0.1 eV of the edge.", "A density-of-states mass gives the effective density of states at 300 K, and can lie under the conductivity mass where a band isn't parabolic.", "The remaining notes are on the crystal's structure and ground state.", "The gap in r²SCAN is typically 20 to 30% too narrow, by our tests."], "values": {"electron_mass_mₑ": 0.49, "electron_masses_by_direction_mₑ": {"along b": 0.48, "along c": 0.49, "along a": 0.49}, "electron_density_of_states_mass_mₑ": 0.48, "effective_density_of_conduction_states_at_300_K_per_cm3": 8.4e+18, "conduction_bottom_at": "Γ", "distance_to_the_next_conduction_band_eV": 1.85, "hole_mass_mₑ": 11, "hole_masses_by_direction_mₑ": {"along c": 8.4, "along a": 8.8, "along b": 23}, "hole_density_of_states_mass_mₑ": 8.7, "effective_density_of_valence_states_at_300_K_per_cm3": 6.4e+20, "valence_top_at": "Γ", "distance_to_the_next_valence_band_eV": 0.0}, "structure": {"cell": {"a": 8.529, "b": 9.984, "c": 16.782}, "sites": [["Na", "8c", 0.0384, 0.1749, 0], ["Ba", "4a", 0, 0, 0.2502], ["Al", "8c", 0.0707, 0.3132, 0.3415], ["Al", "8c", 0.2223, 0.446, 0.0932], ["Si", "8c", 0.0775, 0.3062, 0.6582], ["Si", "8c", 0.2349, 0.4414, 0.9073], ["O", "8c", 0.0037, 0.2907, 0.7464], ["O", "8c", 0.0511, 0.3535, 0.0929], ["O", "8c", 0.0753, 0.3555, 0.9098], ["O", "8c", 0.122, 0.1513, 0.3737], ["O", "8c", 0.1269, 0.1552, 0.6309], ["O", "8c", 0.2137, 0.0116, 0.4968], ["O", "8c", 0.2229, 0.4119, 0.655], ["O", "8c", 0.2241, 0.4294, 0.3484]], "relaxed_in": "r²SCAN", "starting_structure": "a measured one from the Crystallography Open Database"}, "ground_state": {"method": "r²SCAN", "program": "dft", "energy_above_hull_meV_per_atom": 0, "magnetic_order": "none"}, "run_times": {"this_property": ["r²SCAN single point with band energies, 5 runs (54 atoms, 16 k-points): from 26 s (bands at 18 k-points) to 6.3 min (bands at 320 k-points) on 16 vCPUs (AMD EPYC), summing to 14 min.", "BoltzTraP2, band interpolation and Boltzmann transport (54 atoms, 16 bands, 189 irreducible k-points): 4 s on 4 vCPUs (AMD EPYC).", "Together these used 3.9 vCPU-hours."]}}